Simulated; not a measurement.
{"step": "Ti(CH3NCH2)(N(CH3)2)3* → Ti(N(CH3)2)3* + CH3NCH2*", "face": "Ti₅Si₃(0001)", "about": "Part of a network of reactions for the thermal atomic layer deposition of Ti5Si3 on itself. The slab was cut from the crystal at rev-vdW-DF2's lattice (a = 7.444, c = 5.105 Å), and is 7.7 Å thick, with its lowest 53% of atoms held and Si and Ti outermost. In rev-vdW-DF2 it had the lowest surface energy of 13 endings of 3 low-index faces that aren't polar, each in its smallest cell, at chemical potentials midway between those of the film's equilibria with its two neighbouring solids. It's a magnet in rev-vdW-DF2, with up to 0.3 μB on an atom, and the learned potentials that proposed its structures take no spin. In rev-vdW-DF2's tests of this slab with Cl, CO and an adatom, a finer k-mesh than the energies' moved an energy of adsorption by up to 0.005 eV (0.2%), and more held layers by 0.08 eV (3.8%), where the percentages are of those energies' mean size. The moments lie in the slab's held underside, and the calculated crystal has none. They vary by a few μB a cell with the method and the k-mesh, at little cost in energy. r²SCAN+rVV10 would make the clean slab a stronger magnet, and 10 meV an atom lower than without spin, but that state isn't used.", "method": "Plane-wave PAW DFT in our DFT code. rev-vdW-DF2 made the structures and vibrations, from starts that learned potentials proposed, and r²SCAN+rVV10, optB88-vdW and RPBE are single points on those structures. optB88-vdW is close kin to rev-vdW-DF2, so their agreement shows little, and RPBE has no dispersion, so it binds large fragments too weakly. A star marks what is adsorbed. Each fragment is alone in its cell on a clean face, where a film that grows is crowded and rough. Energies are electronic, with no zero-point energy unless they say so. The slab is Ti54Si36, with its lowest 48 atoms held, in a cell of 1.44 nm² by 27.5 Å, with a dipole correction. Its k-mesh is 2×2 shifted for structures and 2×2 shifted for energies, which are extrapolated from a Gaussian smearing of 0.2 eV. Each energy had a search for lower electronic states. rev-vdW-DF2's also tested for a magnet, and the other methods have spin only where it found one. Wavenumbers are with the slab held still, so by the reduced mass the stretch of a bond to one of its atoms is too low, by up to about half where that atom is much the lighter. Reactants and products are each at their lowest found, and apart, from runs that aren't among those timed here. Atoms count as bonded within 1.22 times the sum of their covalent radii plus 0.1 Å, and hollows of different stacking aren't told apart.", "search": "The learned potential PET-MAD began 18 scans and 40 guesses with the bonds half made, and refined the lowest, which it also tried at 24 other places. Another learned potential climbed from 32 copies of the lowest tops. DFT tried 3 of the lowest paths, and a lower one may exist. Moves between sites and conformers are taken to be faster than the step. One calculator jumped between all these structures, which is the likely cause of any warning on its trajectory's energy.", "known_errors": ["Against 15 barriers of small molecules on Ru, Rh, Ir and NiAl, derived from measurements (three are those of functionals that match molecular beams, one of them RPBE), the mean absolute error was 0.41 eV (46% of the mean size) in rev-vdW-DF2, 0.50 (55%) in r²SCAN+rVV10, 0.35 (39%) in optB88-vdW and 0.16 (18%) in RPBE. On average rev-vdW-DF2 put the 7 from the gas 0.56 eV (77%) too low, the 5 splittings on the surface 0.29 eV (31%) too low and the 3 recombinations 0.28 eV (22%) too high. In rev-vdW-DF2, 29 differences between them of over 0.2 eV (0.87 on average) were 58% off, and 86% had the right sign. So rev-vdW-DF2 missed our pass mark (0.2 eV and 25%, with differences under 50% off and 85% right in sign). RPBE met it. Trends between faces are barely tested. No measured case had a halogen, a precursor or a large ligand, or was on Mo or a silicide.", "In all 26 whole reactions that were checked against tabulated enthalpies (of metal halides, carbonyls and RuO₄), all four methods put the way from the gaseous precursor to the film too far uphill, by a mean 1.6 to 1.9 eV a molecule (47% to 57% of the mean size). Their spread doesn't show this error, and how it's shared among the steps is unknown.", "A random 162 steps were searched again on PET-MAD alone, about three times as hard and from another seed. In rev-vdW-DF2 its top was over 0.1 eV lower (about 14% of a typical barrier) in 24, and that much higher in 11. Only 10 of the lower ones were converged saddles that lead to the products, and those were at most 0.5 eV lower.", "As a test of the program alone, VASP made r²SCAN+rVV10 single points on the same structures for 1099 steps of smaller fragments without spin. Its barriers differed from our DFT code's by a mean 0.004 eV (0.6% of their mean size), and by at most 0.03."], "outcome": "On the lowest proposed path DFT found no saddle, and its start relaxed straight to the products. The top is no stationary point: DFT relaxed it with its reacting coordinates held where PET-MAD's path was highest, and with springs on any other bond within the adsorbate that was about to part.", "reaction_energy_eV": {"rev-vdW-DF2": -1.45, "r²SCAN+rVV10": -1.46, "optB88-vdW": -1.34, "RPBE": -1.16, "range": "0.30 eV, 22% of their mean size (0.12 eV without RPBE)", "signs": "agree"}, "in_rev-vdW-DF2": {"apart": {"Ti(CH3NCH2)(N(CH3)2)3*": "Ti to 1 Si and 1 Ti; C to 3 Ti; H to 1 Ti; N to 1 Ti (×2)", "Ti(N(CH3)2)3*": "Ti to 3 Si and 4 Ti; N to 1 Ti (×3)", "CH3NCH2*": "C to 1 Si and 1 Ti; H to 1 Ti; N to 3 Ti; C to 1 Ti"}, "along_the_path": {"top": {"eV_against_the_top_on_the_structures_mesh": 0.0, "parting_Ti1–N5_Å": 2.46, "bonded": "Ti to 2 Si and 4 Ti; C to 3 Ti; N to 1 Ti (×3); C to 1 Ti; H to 1 Ti"}, "after": {"eV_against_the_top_on_the_structures_mesh": -0.47, "parting_Ti1–N5_Å": 3.96, "bonded": "Ti to 3 Si and 3 Ti; C to 3 Ti; H to 1 Ti (×2); N to 1 Ti (×3); C to 1 Ti"}}, "at_the_top": {"bonds_to_the_slab_Å": {"Ti1–Si(s)": [2.93, 2.97], "Ti1–Ti(s)": [3.1, 3.27, 3.32, 3.41], "C2–Ti(s)": [2.25, 2.43, 2.66], "N5–Ti(s)": [2.01], "N14–Ti(s)": [2.13], "C28–Ti(s)": [2.48], "H31–Ti(s)": [2.03], "N32–Ti(s)": [2.12]}, "own_bonds_Å": {"Ti1–N5": 2.46, "C2–N5": 1.47, "N5–C6": 1.47, "Ti1–N14": 2.24, "C10–N14": 1.48, "N14–C15": 1.49, "Ti1–N23": 1.98, "C19–N23": 1.46, "N23–C24": 1.45, "C28–H31": 1.19, "Ti1–N32": 2.29, "C28–N32": 1.45, "N32–C33": 1.48}, "bader_charge_e": -1.02, "bader_charges_e": {"Ti1": 1.74, "C2": -0.18, "N5": -1.11, "C6": 0.32, "C10": 0.29, "N14": -1.15, "C15": 0.28, "C19": 0.33, "N23": -1.06, "C24": 0.35, "C28": 0.26, "N32": -1.13, "C33": 0.29}, "work_function_eV": {"clean": 4.54, "with_it": 3.5}, "d_band_centre_of_the_bonded_atoms_when_clean_eV": 0.99, "moment_of_the_cell_μB": {"clean": 1.9, "with_it": 2.15}, "largest_move_of_a_slab_atom_Å": 0.37, "wavenumbers_cm-1": "16 61 80 84 95 115 124 142 150 152 169 174 185 190 193 203 227 236 250 260 270 276 292 294 315 336 356 370 387 397 408 420 438 444 491 516 525 545 617 804 848 874 928 991 1008 1012 1024 1051 1055 1066 1070 1070 1087 1094 1104 1107 1112 1121 1135 1145 1157 1178 1208 1302 1315 1367 1377 1387 1390 1393 1402 1408 1410 1415 1419 1420 1426 1430 1432 1440 1445 1454 1460 1467 1494 2001 2618 2755 2848 2868 2870 2876 2892 2894 2907 2912 2925 2928 2966 2970 2970 2994 3010 3014 3015 3036 3042 3121", "structure_Å": "Ti1 0.00 0.00 1.84; C2 -1.81 -3.12 1.51; H3 -1.82 -4.11 2.03; H4 -2.74 -2.58 1.89; N5 -0.58 -2.40 1.84; C6 0.33 -3.14 2.73; H7 0.39 -4.20 2.42; H8 0.00 -3.10 3.77; H9 1.35 -2.73 2.65; C10 -1.40 2.55 3.02; H11 -0.61 3.18 2.60; H12 -1.08 2.19 4.02; H13 -2.30 3.18 3.16; N14 -1.71 1.41 2.13; C15 -2.93 0.79 2.71; H16 -2.81 0.64 3.79; H17 -3.80 1.44 2.55; H18 -3.16 -0.17 2.22; C19 -1.03 -0.97 4.48; H20 -0.70 -1.82 5.11; H21 -1.79 -1.34 3.79; H22 -1.51 -0.25 5.18; N23 0.10 -0.35 3.79; C24 1.11 -0.11 4.80; H25 2.01 0.35 4.41; H26 0.72 0.53 5.62; H27 1.41 -1.07 5.28; C28 3.20 0.34 2.40; H29 3.02 -0.72 2.65; H30 3.83 0.81 3.17; H31 3.93 0.31 1.47; N32 1.99 1.10 2.12; C33 1.98 2.39 2.86; H34 3.00 2.79 2.95; H35 1.55 2.27 3.87; H36 1.39 3.13 2.31; Ti(s) 0.19 0.29 -1.24; Ti(s) -1.96 2.04 0.11; Ti(s) 2.70 1.19 0.13; Ti(s) -0.43 -2.54 -0.16; Si(s) -1.98 -0.51 -0.26; Si(s) 1.88 -1.22 -0.11; Ti(s) -1.96 -5.20 -0.14; Ti(s) -3.47 -2.55 -0.17"}}, "doubts": ["Some of these results are doubtful; see the notes after them."], "notes_on_the_results": {"doubts": ["Ti(CH3NCH2)(N(CH3)2)3* has no spin in r²SCAN+rVV10, which would make the slab a stronger magnet. Its energy includes rev-vdW-DF2's change with spin less the clean slab's, of -0.02 eV.", "Ti(CH3NCH2)(N(CH3)2)3* had the program's warning on its electronic state: unconfirmed state.", "Ti(N(CH3)2)3* has no spin in r²SCAN+rVV10, which would make the slab a stronger magnet. Its energy includes rev-vdW-DF2's change with spin less the clean slab's, of -0.04 eV.", "Ti(N(CH3)2)3* had the program's warning on its electronic state: unconfirmed state.", "CH3NCH2* has no spin in r²SCAN+rVV10, which would make the slab a stronger magnet. Its energy includes rev-vdW-DF2's change with spin less the clean slab's, of -0.02 eV.", "CH3NCH2* had the program's warning on its electronic state: unconfirmed state.", "The top has no spin in r²SCAN+rVV10, which would make the slab a stronger magnet. Its energy includes rev-vdW-DF2's change with spin less the clean slab's, of -0.02 eV.", "The top had the program's warning on its electronic state: unconfirmed state."]}, "run_times": ["a search for a fragment's poses with the learned potential PET-MAD (126 atoms): 2,364 s on 16 vCPUs (Intel Xeon).", "a search for a step's saddles with the learned potential PET-MAD (126 atoms): 2,505 s on 16 vCPUs (Intel Xeon).", "rev-vdW-DF2 search for a saddle and its ends in our DFT code, with the learned potential PET-MAD choosing the steps, 2 runs (126 atoms): 1,868 to 2,172 s each on 16 vCPUs (AMD EPYC).", "rev-vdW-DF2 relaxation of a slab in our DFT code (90 atoms): 550 s on 16 vCPUs (Intel Xeon).", "rev-vdW-DF2 single point on a slab in our DFT code, with a search for lower electronic states, 5 runs (90 to 126 atoms): 36 to 3,644 s each on 16 vCPUs (AMD EPYC, Intel Xeon).", "r²SCAN+rVV10 single point on a slab in our DFT code, with a search for lower electronic states, 2 runs (90 to 126 atoms): 142 to 205 s each on 16 vCPUs (AMD EPYC).", "optB88-vdW single point on a slab in our DFT code, with a search for lower electronic states, 2 runs (90 to 126 atoms): 834 to 1,947 s each on 16 vCPUs (AMD EPYC, Intel Xeon).", "RPBE single point on a slab in our DFT code, with a search for lower electronic states, 2 runs (90 to 126 atoms): 937 to 1,910 s each on 16 vCPUs (AMD EPYC).", "searches for saddles and their ends with a learned potential, and not DFT (126 atoms): 34 s on one shared H100.", "rev-vdW-DF2 force constants of an adsorbate by finite differences in our DFT code, 6 runs (126 atoms): 1,537 to 6,699 s each on 16 vCPUs (AMD EPYC, Intel Xeon)."]}